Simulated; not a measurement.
{"formula": "SrCoSi", "space_group": "P4/nmm", "property": "electron–phonon coupling and superconductivity", "method": {"name": "Harmonic phonons and their coupling to the electrons by linear response in r²SCAN, without spin–orbit coupling, and then the isotropic Eliashberg equations, with an assumed μ* of 0.13, the conventional value (arXiv:cond-mat/9604124), which we take at the phonons' root mean square energy", "program": "dft", "known_error": "In our tests on 39 superconductors it gave 0.3 to 5.5 times the measured transition temperature, and typically 1.3 times, on 20 its λ was typically 1.5 times the value inferred from experiment, and a few metals that hardly superconduct, or don't, got transitions of up to 12 K."}, "notes": ["The mesh of phonons stands for a supercell 11 Å wide. The electrons' smearing of 0.4 eV, with which the phonons were calculated, can hide a weak charge-density wave. For the sums over the Fermi surface, the phonons and their coupling were interpolated onto a much denser mesh.", "A transition temperature of zero means that none was found down to 0.1 K."], "structure": {"origin_choice": 2, "cell": {"a": 3.88, "c": 8.962}, "sites": [["Sr", "2c", 0.25, 0.25, 0.3017], ["Co", "2a", 0.75, 0.25, 0], ["Si", "2c", 0.25, 0.25, 0.8749]], "relaxed_in": "r²SCAN+rVV10", "starting_structure": "a calculated one, made by putting other elements into a structure from the Materials Project or the Crystallography Open Database and relaxing it with the learned potential PET-OMat"}, "values": {"electron_phonon_coupling_lambda": 0.17, "lambda_by_the_element_that_moves": {"Sr": 0.07, "Co": 0.06, "Si": 0.05}, "three_lowest_branches_share_of_lambda_percent": 22, "most_strongly_coupled_share_of_the_zone_that_gives_half_of_lambda_percent": 44, "superconducting_temperature_K": 0.0, "superconducting_temperature_at_other_mu_star_K": {"0.10": 0, "0.16": 0}, "superconducting_temperature_anisotropic_K": 0.0, "sommerfeld_coefficient_with_phonon_enhancement_mJ_per_K2_per_mol_of_formula_units": 3.8, "states_of_both_spins_at_fermi_level_per_eV_per_atom": 0.46, "plasma_energy_eV": 3.3, "root_mean_square_fermi_speed_1e6_m_per_s": 0.46, "coupling_weighted_logarithmic_mean_phonon_energy_meV": 20, "coupling_weighted_root_mean_square_phonon_energy_meV": 26, "lambda_times_mean_square_phonon_energy_meV2": 120, "phonon_energy_below_which_half_of_lambda_lies_meV": 19, "highest_phonon_energy_meV": 49}, "ground_state": {"method": "r²SCAN+rVV10", "program": "dft", "energy_above_hull_meV_per_atom": 0, "magnetic_order": "none"}, "notes_on_the_results": {"notes": ["The values aren't for the structure given, but for the one to which it relaxes again in r²SCAN without dispersion forces, where its volume is 1.7% larger.", "With an eighth of the points on the mesh for the Fermi surface, λ comes out 2% lower. The full mesh's density of states is within 3% of the converged one. The phonons' own mesh wasn't refined. At q = (0, 0, 0.5), q = (0.5, 0, 0.5) and q = (0.5, 0.5, 0.5) in the reciprocal axes of the cell that is given, where a distortion would double the primitive cell, the phonons are merely interpolated, so an instability there could be missed."]}, "run_times": {"this_property": ["r²SCAN single point (6 atoms, 72 k-points): 4 s on 4 vCPUs (AMD EPYC).", "r²SCAN relaxation (6 atoms, 294 k-points, 5 steps): 18 s on 4 vCPUs (Intel Xeon).", "r²SCAN relaxation (6 atoms, 648 k-points, 4 steps): 8 s on 16 vCPUs (Intel Xeon).", "r²SCAN DFPT electron–phonon coupling with its ground state, Boltzmann resistivity and Eliashberg equations (6 atoms, 216 k-points, 8-point q-mesh, 4,096-point fine k- and q-mesh): 47 min on 16 vCPUs (Intel Xeon).", "Together these used 13 vCPU-hours."]}}